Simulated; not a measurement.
{"step": "cyclo[C(CHCH3)CHCHCHCHCH]* → cyclo[C(CHCH2)CHCHCHCHCH]* + H*", "face": "Ru(10-11)", "about": "Part of a network of reactions for the thermal atomic layer deposition of Ru on itself. The slab was cut from the crystal at rev-vdW-DF2's lattice (a = 2.711, c = 4.276 Å), and is 6.5 Å thick, with its lowest 50% of atoms held. In rev-vdW-DF2 its surface energy is 10% above that of the lowest face that was tried, (0001). In rev-vdW-DF2's tests of this slab with Cl, CO and an adatom, a finer k-mesh than the energies' moved an energy of adsorption by up to 0.02 eV (1.0%), a wider cell (where the site was the same) by 0.008 eV (0.4%), and more held layers by 0.09 eV (4.8%), where the percentages are of those energies' mean size.", "method": "Plane-wave PAW DFT in our DFT code. rev-vdW-DF2 made the structures and vibrations, from starts that learned potentials proposed, and r²SCAN+rVV10, optB88-vdW and RPBE are single points on those structures. optB88-vdW is close kin to rev-vdW-DF2, so their agreement shows little, and RPBE has no dispersion, so it binds large fragments too weakly. A star marks what is adsorbed. Each fragment is alone in its cell on a clean face, where a film that grows is crowded and rough. Energies are electronic, with no zero-point energy unless they say so. The slab is Ru56, with its lowest 28 atoms held, in a cell of 0.93 nm² by 22.5 Å, with a dipole correction. Its k-mesh is 2×2 shifted for structures and 3×3 for energies, which are extrapolated from a Gaussian smearing of 0.2 eV. Each energy had a search for lower electronic states. rev-vdW-DF2's also tested for a magnet, and the other methods have spin only where it found one. Wavenumbers are with the slab held still, so by the reduced mass the stretch of a bond to one of its atoms is too low, by up to about half where that atom is much the lighter. Reactants and products are each at their lowest found, and apart, from runs that aren't among those timed here. Atoms count as bonded within 1.22 times the sum of their covalent radii plus 0.1 Å, and hollows of different stacking aren't told apart.", "search": "The learned potential PET-MAD began 18 scans and 40 guesses with the bonds half made, and refined the lowest, which it also tried at 24 other places. Another learned potential climbed from 32 copies of the lowest tops. DFT tried 4 of the lowest paths, and a lower one may exist. Moves between sites and conformers are taken to be faster than the step. One calculator jumped between all these structures, which is the likely cause of any warning on its trajectory's energy.", "known_errors": ["Against 15 barriers of small molecules on Ru, Rh, Ir and NiAl, derived from measurements (three are those of functionals that match molecular beams, one of them RPBE), the mean absolute error was 0.41 eV (46% of the mean size) in rev-vdW-DF2, 0.50 (55%) in r²SCAN+rVV10, 0.35 (39%) in optB88-vdW and 0.16 (18%) in RPBE. On average rev-vdW-DF2 put the 7 from the gas 0.56 eV (77%) too low, the 5 splittings on the surface 0.29 eV (31%) too low and the 3 recombinations 0.28 eV (22%) too high. In rev-vdW-DF2, 29 differences between them of over 0.2 eV (0.87 on average) were 58% off, and 86% had the right sign. So rev-vdW-DF2 missed our pass mark (0.2 eV and 25%, with differences under 50% off and 85% right in sign). RPBE met it. Trends between faces are barely tested. No measured case had a halogen, a precursor or a large ligand, or was on Mo or a silicide.", "A random 162 steps were searched again on PET-MAD alone, about three times as hard and from another seed. In rev-vdW-DF2 its top was over 0.1 eV lower (about 14% of a typical barrier) in 24, and that much higher in 11. Only 10 of the lower ones were converged saddles that lead to the products, and those were at most 0.5 eV lower.", "As a test of the program alone, VASP made r²SCAN+rVV10 single points on the same structures for 1099 steps of smaller fragments without spin. Its barriers differed from our DFT code's by a mean 0.004 eV (0.6% of their mean size), and by at most 0.03."], "outcome": "The top is a saddle that was converged on DFT's forces, with a negative curvature along its mode. DFT relaxations from its two sides gave the structures before and after it. Those could stop at 0.05 eV/Å, so either may be a shelf and no true minimum.", "top_above_the_reactants_eV": {"rev-vdW-DF2": 0.36, "r²SCAN+rVV10": 0.34, "optB88-vdW": 0.51, "RPBE": 0.54, "range": "0.20 eV, 46% of their mean size (0.17 eV without RPBE)"}, "reaction_energy_eV": {"rev-vdW-DF2": -0.55, "r²SCAN+rVV10": -0.67, "optB88-vdW": -0.42, "RPBE": -0.34, "range": "0.33 eV, 67% of their mean size (0.25 eV without RPBE)", "signs": "agree"}, "rates": {"about": "By transition-state theory, at kT/h over the highest in free energy of the top and the two sides, with no tunnelling, diffusion or count of equivalent paths. Where two fragments meet, a constant is per site, and is to be multiplied by both coverages. The adsorbate's atoms vibrate harmonically on a rigid slab, with imaginary modes and those under 50 cm⁻¹ raised to that, which understates the entropy of what is loosely bound.", "°C": [200, 300, 400], "forward": {"rev-vdW-DF2_zero_point_change_to_the_top_eV": -0.16, "rev-vdW-DF2_prefactor_over_the_top_at_300_°C_per_s": "4.4e+12", "log10_rate_constant_per_s": {"rev-vdW-DF2": [10.5, 10.9, 11.2], "r²SCAN+rVV10": [10.7, 11.1, 11.3], "optB88-vdW": [8.9, 9.6, 10.1], "RPBE": [8.6, 9.4, 9.9], "range": [2.1, 1.7, 1.4], "range_without_RPBE": [1.8, 1.5, 1.2]}}, "backward": {"rev-vdW-DF2_zero_point_change_to_the_top_eV": -0.03, "rev-vdW-DF2_prefactor_over_the_top_at_300_°C_per_s": "1.9e+13", "log10_rate_constant_per_s": {"rev-vdW-DF2": [3.8, 5.5, 6.7], "r²SCAN+rVV10": [2.7, 4.6, 5.9], "optB88-vdW": [3.6, 5.4, 6.6], "RPBE": [4.1, 5.8, 7.0], "range": [1.4, 1.2, 1.1], "range_without_RPBE": [1.1, 0.9, 0.8]}}}, "in_rev-vdW-DF2": {"apart": {"cyclo[C(CHCH3)CHCHCHCHCH]*": "C to 1 Ru (×6)", "cyclo[C(CHCH2)CHCHCHCHCH]*": "C to 2 Ru (×2); C to 1 Ru (×5)", "H*": "H to 3 Ru"}, "along_the_path": {"before": {"eV_against_the_top_on_the_structures_mesh": -0.07, "parting_C1–H4_Å": 1.19, "bonded": "C to 1 Ru (×8); H to 1 Ru"}, "top": {"eV_against_the_top_on_the_structures_mesh": 0.0, "parting_C1–H4_Å": 1.44, "bonded": "C to 1 Ru (×7); H to 1 Ru; C to 2 Ru"}, "after": {"eV_against_the_top_on_the_structures_mesh": -0.52, "parting_C1–H4_Å": 2.8, "bonded": "C to 1 Ru (×6); H to 2 Ru; C to 2 Ru (×2)"}}, "at_the_top": {"bonds_to_the_slab_Å": {"C1–Ru(s)": [2.26], "H4–Ru(s)": [1.72], "C5–Ru(s)": [2.24], "C7–Ru(s)": [2.14], "C8–Ru(s)": [2.29], "C10–Ru(s)": [2.29], "C12–Ru(s)": [2.19], "C14–Ru(s)": [2.18], "C16–Ru(s)": [2.37, 2.53]}, "own_bonds_Å": {"C1–C5": 1.45, "C5–C7": 1.47, "C7–C8": 1.47, "C8–C10": 1.44, "C10–C12": 1.46, "C12–C14": 1.46, "C7–C16": 1.46, "C14–C16": 1.45}, "bader_charge_e": -0.65, "bader_charges_e": {"C1": -0.09, "C5": -0.11, "C7": -0.09, "C8": -0.12, "C10": -0.11, "C12": -0.12, "C14": -0.1, "C16": -0.16}, "work_function_eV": {"clean": 5.2, "with_it": 3.9}, "d_band_centre_of_the_bonded_atoms_when_clean_eV": -1.38, "largest_move_of_a_slab_atom_Å": 0.17, "wavenumbers_cm-1": "767i 85 93 107 224 281 295 338 358 374 398 445 505 510 544 552 622 689 719 748 785 818 834 857 872 909 940 964 1041 1084 1087 1099 1133 1182 1202 1296 1318 1347 1354 1371 1405 1420 1721 2719 2985 2989 2997 3039 3039 3059 3077", "structure_Å": "C1 0.00 0.00 2.40; H2 0.40 -0.93 2.81; H3 0.32 0.88 2.97; H4 1.04 0.10 1.40; C5 -1.40 0.01 1.99; H6 -1.95 0.92 2.23; C7 -2.26 -1.17 1.83; C8 -3.71 -1.02 1.99; H9 -4.04 -0.08 2.42; C10 -4.56 -2.17 2.12; H11 -5.50 -2.05 2.66; C12 -4.02 -3.52 2.02; H13 -4.54 -4.30 2.59; C14 -2.57 -3.68 1.91; H15 -2.12 -4.58 2.35; C16 -1.71 -2.52 1.77; H17 -0.65 -2.67 2.12; Ru(s) -0.14 0.27 0.16; Ru(s) -2.39 -1.13 -0.31; Ru(s) -5.05 -1.13 0.13; Ru(s) -5.05 -3.87 0.12; Ru(s) -2.41 -3.88 -0.26; Ru(s) -0.10 -2.56 0.02"}}, "run_times": ["a search for a fragment's poses with the learned potential PET-MAD (73 atoms): 389 s on 16 vCPUs (Intel Xeon).", "a search for a step's saddles with the learned potential PET-MAD (73 atoms): 443 s on 16 vCPUs (Intel Xeon).", "rev-vdW-DF2 search for a saddle and its ends in our DFT code, with the learned potential PET-MAD choosing the steps, 2 runs (73 atoms): 327 to 622 s each on 16 vCPUs (AMD EPYC).", "rev-vdW-DF2 relaxation of a slab in our DFT code (56 atoms): 27 s on 16 vCPUs (AMD EPYC).", "rev-vdW-DF2 single point on a slab in our DFT code, with a search for lower electronic states, 3 runs (56 to 73 atoms): 19 to 218 s each on 16 vCPUs (AMD EPYC).", "r²SCAN+rVV10 single point on a slab in our DFT code, with a search for lower electronic states, 2 runs (56 to 73 atoms): 134 to 393 s each on 16 vCPUs (AMD EPYC, Intel Xeon).", "optB88-vdW single point on a slab in our DFT code, with a search for lower electronic states, 2 runs (56 to 73 atoms): 38 to 45 s each on 16 vCPUs (AMD EPYC).", "RPBE single point on a slab in our DFT code, with a search for lower electronic states, 2 runs (56 to 73 atoms): 51 to 65 s each on 16 vCPUs (AMD EPYC, Intel Xeon).", "searches for saddles and their ends with a learned potential, and not DFT (73 atoms): 15 s on one shared H100.", "rev-vdW-DF2 force constants of an adsorbate by finite differences in our DFT code, 3 runs (73 atoms): 315 to 630 s each on 16 vCPUs (AMD EPYC)."]}